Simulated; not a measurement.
{"formula": "GeTeBr", "space_group": "C2/m", "property": "effective masses", "method": {"name": "r²SCAN+rVV10 without spin–orbit coupling or phonons, as the bare bands' conductivity masses, averaged over each edge's carriers at 300 K", "program": "The DFT code and BoltzTraP2 26.3.1", "known_error": "In our tests against HSE06 with spin–orbit coupling, r²SCAN's mean masses were 8% off for the electrons of 12 semiconductors and 13% off for the holes of nine, which were mostly too light."}, "notes": ["A carrier's mass is the harmonic mean over directions.", "The distance to the next band is the least at one k-point, among the states within 0.1 eV of the edge.", "Spin–orbit coupling on its heavy atoms can change the masses markedly.", "Coordinates of k are in the reciprocal axes of the conventional cell."], "caution": "The crystal's structure or ground state is in some doubt; see the notes after the results.", "values": {"electron_mass_mₑ": 0.44, "electron_masses_by_direction_mₑ": {"along b": 0.23, "at 25° from the normal to the ab plane": 0.64, "along [10−1]": 1.1}, "electron_density_of_states_mass_mₑ": 0.52, "effective_density_of_conduction_states_at_300_K_per_cm3": 9.5e+18, "conduction_bottom_at": "zone-boundary point k = (1, 0, −0.5)", "distance_to_the_next_conduction_band_eV": 0.67, "hole_mass_mₑ": 0.38, "hole_masses_by_direction_mₑ": {"along b": 0.15, "at 4° from a": 0.82, "at 4° from the normal to the ab plane": 5.9}, "hole_density_of_states_mass_mₑ": 2.0, "effective_density_of_valence_states_at_300_K_per_cm3": 6.8e+19, "valence_top_at": "near k = (0.12, 0.11, −0.35)", "distance_to_the_next_valence_band_eV": 0.29}, "structure": {"cell": {"a": 13.073, "b": 4.028, "c": 7.874, "beta": 114.5}, "sites": [["Ge", "4i", 0.1628, 0, 0.4221], ["Te", "4i", 0.4995, 0, 0.324], ["Br", "4i", 0.1691, 0, 0.1221]], "relaxed_in": "r²SCAN+rVV10", "starting_structure": "a calculated one from the Alexandria database"}, "ground_state": {"method": "r²SCAN+rVV10", "program": "dft", "energy_above_hull_meV_per_atom": 37, "magnetic_order": "none"}, "notes_on_the_results": {"notes": ["The valence band comes within 0.02 eV of its top at a point near k = (0.12, 0.11, −0.33) too.", "The remaining notes are on the crystal's structure and ground state.", "The crystal's relaxation began in space group P-1 with 6 atoms in the primitive cell, and ended within 0.03 Å of the higher symmetry of space group C2/m.", "At its size, the gap in r²SCAN+rVV10 is typically 20 to 40% too narrow, by our tests, and can be under half the real one."]}, "run_times": {"this_property": ["r²SCAN+rVV10 single point with band energies, 5 runs (6 atoms, 140 k-points): from 5 s to 11 s (both of those: bands at 320 k-points) on 16 vCPUs, summing to 46 s.", "r²SCAN+rVV10 single point with band energies (6 atoms, 140 k-points, bands at 1 k-point): 13 s on 4 vCPUs (Intel Xeon).", "BoltzTraP2, band interpolation and Boltzmann transport (6 atoms, 4 bands, 654 irreducible k-points): 8 s on 4 vCPUs (AMD EPYC).", "Together these used 14 vCPU-minutes."]}}